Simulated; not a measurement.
{"formula": "Rb2SbB3O8", "space_group": "P2_1/c", "property": "effective masses", "method": {"name": "r²SCAN without spin–orbit coupling or phonons, as the bare bands' conductivity masses, averaged over each edge's carriers at 300 K", "program": "The DFT code and BoltzTraP2 26.3.1", "known_error": "We have no test on bands as narrow as its holes', whose masses depend strongly on the functional, and whose real carriers often hop as small polarons, while in our tests the electrons' masses of 12 semiconductors were 8% off HSE06's."}, "notes": ["A carrier's mass is the harmonic mean over directions.", "The distance to the next band is the least at one k-point, among the states within 0.1 eV of the edge.", "A density-of-states mass gives the effective density of states at 300 K, and can lie under the conductivity mass where a band isn't parabolic.", "Values are capped at 50 mₑ. A heavier mass is only rough, and the interpolation's noise can make it far too light.", "Coordinates of k are in the reciprocal axes of the conventional cell.", "The remaining notes are on the crystal's structure and ground state.", "The gap in r²SCAN is typically 20 to 30% too narrow, by our tests."], "caution": "Some of these results are doubtful; see the notes after them.", "values": {"electron_mass_mₑ": 0.69, "electron_masses_by_direction_mₑ": {"at 15° from a": 0.59, "along b": 0.72, "at 15° from the normal to the ab plane": 0.81}, "electron_density_of_states_mass_mₑ": 0.68, "effective_density_of_conduction_states_at_300_K_per_cm3": 1.4e+19, "conduction_bottom_at": "Γ", "distance_to_the_next_conduction_band_eV": 0.38, "hole_mass_mₑ": 21, "hole_masses_by_direction_mₑ": {"at 6° from a": 9.4, "along b": 36, "at 6° from the normal to the ab plane": "over 50"}, "hole_density_of_states_mass_mₑ": 18, "effective_density_of_valence_states_at_300_K_per_cm3": 2e+21, "valence_top_at": "zone-boundary point k = (0.5, 0, 0)", "distance_to_the_next_valence_band_eV": 0.0}, "structure": {"cell": {"a": 5.97, "b": 11.368, "c": 11.376, "beta": 103.67}, "sites": [["Rb", "4e", 0.2103, 0.0995, 0.416], ["Rb", "4e", 0.2504, 0.0977, 0.0175], ["Sb", "4e", 0.3695, 0.6902, 0.7193], ["B", "4e", 0.0989, 0.1666, 0.7073], ["B", "4e", 0.2423, 0.7405, 0.4468], ["B", "4e", 0.3332, 0.5237, 0.2046], ["O", "4e", 0.0155, 0.736, 0.9015], ["O", "4e", 0.0479, 0.6526, 0.7068], ["O", "4e", 0.1507, 0.0499, 0.6631], ["O", "4e", 0.2907, 0.641, 0.1806], ["O", "4e", 0.3094, 0.2276, 0.7701], ["O", "4e", 0.3078, 0.6614, 0.5416], ["O", "4e", 0.4159, 0.7153, 0.8979], ["O", "4e", 0.4506, 0.5175, 0.7403]], "relaxed_in": "r²SCAN", "starting_structure": "a measured one from the Crystallography Open Database"}, "ground_state": {"method": "r²SCAN", "program": "dft", "energy_above_hull_meV_per_atom": 0, "magnetic_order": "none"}, "notes_on_the_results": {"notes": ["Holes, whose edge lies at the zone-boundary point k = (0.5, 0, 0): 9.39 mₑ at 6° from a, 36.2 along b and 95 at 6° from the normal to the ab plane, with a harmonic mean of 20.7. Their density-of-states mass, with all bands and valleys, is 18.3 mₑ. At the edge's own wavevector, the next band lies 0.01 eV lower. Among the states within 0.1 eV of the edge, that vertical distance falls to zero.", "A check of the slopes at some points suggests that the interpolation makes the holes about 10% too heavy."]}, "run_times": {"this_property": ["r²SCAN single point with band energies, 7 runs (56 atoms, 16 k-points): from 11 s (bands at 1 k-point) to 2.2 min (bands at 320 k-points) on 16 vCPUs (AMD EPYC), summing to 7.3 min.", "BoltzTraP2, band interpolation and Boltzmann transport (56 atoms, 13 bands, 439 irreducible k-points): 13 s on 4 vCPUs (AMD EPYC).", "Together these used 2.0 vCPU-hours."]}}